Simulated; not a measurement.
{"formula": "Na2MoS4", "space_group": "P2_1/m", "property": "relaxed structure and formation energy", "method": {"name": "r²SCAN+rVV10", "program": "dft"}, "notes": ["A learned potential took the relaxation's first steps, and DFT finished it. No distortion of lower symmetry was looked for, except any that an order of spins or orbitals brings, so the crystal may be unstable against one.", "The hull is built from a list of measured and predicted phases of these elements, in the same method. Most of those were relaxed by a learned potential and then loosely by DFT, which in a few left the potential's cell as it was.", "In our tests the cohesive energies of 22 transition metals missed by 0.4 eV per atom on average, and a compound carries its elements' errors in proportion.", "A label such as Na1 counts that element's sites, in the structure's order.", "The formation energy is relative to bcc Na, bcc Mo and orthorhombic S₈.", "The gap in r²SCAN+rVV10 is typically 20 to 30% too narrow, by our tests."], "values": {"formation_energy_eV_per_atom": -0.941, "energy_above_hull_meV_per_atom": 61, "cohesive_energy_eV_per_atom": 3.88, "band_gap_eV": 1.39, "gap_is_direct": false, "least_direct_gap_eV": 1.5, "density_g_per_cm3": 2.7, "volume_Å3_per_atom": 23.7, "magnetic_order": "none", "dimensions_of_bonding": 3, "is_polar": false, "nearest_neighbours_Å": {"Mo–S": 2.17, "Na–S": 2.87}, "neighbours": {"Na1": "6 S at 2.87 to 3.02 Å [NaS₆ trigonal prism; 2 more S at 3.62 Å]", "Na2": "8 S (6 at 2.88 to 3.04 and 2 at 3.60 Å) and 1 Mo at 3.55 Å [1 more S at 4.25 Å]", "Mo": "4 S (1 at 2.17, 1 at 2.19 and 2 at 2.20 Å) [MoS₄ tetrahedron, angles 104 to 113°]", "S1": "1 Mo at 2.19 Å and 4 Na (1 at 2.87, 1 at 2.88 and 2 at 3.60 Å)", "S2": "1 Mo at 2.17 Å and 2 Na at 2.92 and 2.95 Å", "S3": "1 Mo at 2.20 Å and 4 Na at 2.91 to 3.04 Å"}, "shortest_distances_of_other_pairs_Å": {"Na–Mo": 3.42, "Na–Na": 3.85}, "lowest_mixture_of_other_formulas": [{"formula": "Na2S2", "space_group": "P6_3/mmc", "share_of_atoms": 0.571, "formation_energy_eV_per_atom": -1.01, "structure_is_from": "the Materials Project"}, {"formula": "MoS2", "space_group": "P6_3/mmc", "share_of_atoms": 0.429, "formation_energy_eV_per_atom": -0.991, "structure_is_from": "the Materials Project"}], "energy_above_that_mixture_meV_per_atom": 61}, "structure": {"cell": {"a": 6.518, "b": 6.845, "c": 7.789, "beta": 107.31}, "sites": [["Na", "2e", 0.2192, 0.25, 0.0495], ["Na", "2e", 0.2531, 0.25, 0.5646], ["Mo", "2e", 0.7747, 0.25, 0.1972], ["S", "2e", 0.5703, 0.25, 0.3749], ["S", "2e", 0.5916, 0.25, 0.9138], ["S", "4f", 0.0078, 0.4972, 0.745]], "relaxed_in": "r²SCAN+rVV10", "before_relaxation": {"source": "a calculated one from the Alexandria database", "space_group": "P2_1/m", "cell": {"a": 6.631, "b": 7.045, "c": 8, "beta": 106.82}, "sites": [["Na", "2e", 0.212, 0.25, 0.0467], ["Na", "2e", 0.2424, 0.25, 0.5602], ["Mo", "2e", 0.7669, 0.25, 0.1965], ["S", "2e", 0.5597, 0.25, 0.3673], ["S", "2e", 0.5907, 0.25, 0.9198], ["S", "4f", 0.0189, 0.5014, 0.7468]]}}, "notes_on_the_results": {"notes": ["Through its 6 S, Na1 shares faces with 2 Na, edges with 2 Na and 2 Mo, and corners with 6 Na (Na–S–Na 105 to 176°) and 2 Mo. Through its 8 S, Na2 shares faces with 2 Na, edges with 4 Na and 3 Mo, and corners with 8 Na and 2 Mo. Through its 4 S, Mo shares edges with 5 Na, and corners with 4 Na.", "Another structure of this formula, one built by analogy with a form of K₂MoS₄, in space group Pnma, lies 25 meV per atom above the crystal.", "No moments survive from a start with parallel spins.", "The band gap is indirect, from a point near k = (0.4, 0, 0.3) to Γ. The least direct gap lies at Γ. Here k is in the reciprocal axes of the conventional cell."], "on_the_method": {"known_error": "On compounds with a large volume per atom in our tests, it missed measured formation enthalpies by 0.06 eV per atom and volumes by 1.7% on average. Its competing phases and elements may have used any of our builds. Put on one zero, their energies agreed within 0.13 meV per atom in nine of ten, but about one magnetic run in fifty ended in another state."}}, "run_times": {"relaxation_and_ground_state": ["The learned potential PET-MAD, first guess at the structure, which DFT may not use (14 atoms): 11 s on 4 vCPUs (Intel Xeon).", "r²SCAN+rVV10 single point (14 atoms, 24 k-points, spin-polarised): 24 s on 4 vCPUs (Intel Xeon).", "r²SCAN+rVV10 single point (14 atoms, 120 k-points): 9 s on 16 vCPUs (Intel Xeon).", "r²SCAN+rVV10 relaxation (14 atoms, 24 k-points, 7 steps): 8 s on 16 vCPUs (AMD EPYC).", "r²SCAN+rVV10 single point with band energies (14 atoms, 30 k-points, bands at 76 k-points): 12 s on 16 vCPUs (Intel Xeon).", "r²SCAN+rVV10 single point with band energies, 2 runs (14 atoms, 30 k-points): 13 s (bands at 10 k-points) and 15 s (bands at 15 k-points) on 4 vCPUs (Intel Xeon).", "Together these used 12 vCPU-minutes."]}}